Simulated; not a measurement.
{"formula": "AgVO3", "space_group": "Cm", "property": "effective masses", "method": {"name": "r²SCAN without spin–orbit coupling or phonons, as the bare bands' conductivity masses, averaged over each edge's carriers at 300 K", "program": "The DFT code and BoltzTraP2 26.3.1"}, "notes": ["A carrier's mass is the harmonic mean over directions.", "The distance to the next band is the least at one k-point, among the states within 0.1 eV of the edge.", "Coordinates of k are in the reciprocal axes of the conventional cell.", "The remaining notes are on the crystal's structure and ground state.", "r²SCAN puts Cu's and Ag's filled d levels too high, so such a compound's gap is typically 0.8 to 1.5 eV too narrow, and can close."], "caution": "Some of these results are doubtful; see the notes after them.", "values": {"electron_mass_mₑ": 4.0, "electron_masses_by_direction_mₑ": {"at 6° from the normal to the ab plane": 2.7, "along b": 3.5, "at 6° from a": 13}, "electron_density_of_states_mass_mₑ": 6.5, "effective_density_of_conduction_states_at_300_K_per_cm3": 4.1e+20, "conduction_bottom_at": "near k = (0.18, 0.44, −0.01)", "distance_to_the_next_conduction_band_eV": 0.02, "hole_mass_mₑ": 7.5, "hole_masses_by_direction_mₑ": {"at 5° from c": 5.1, "along b": 7.2, "at 5° from the normal to the bc plane": 16}, "hole_density_of_states_mass_mₑ": 13, "effective_density_of_valence_states_at_300_K_per_cm3": 1.2e+21, "valence_top_at": "near k = (0.41, 0.34, 0.15)", "distance_to_the_next_valence_band_eV": 0.08}, "structure": {"cell": {"a": 18.102, "b": 3.553, "c": 8.012, "beta": 104.64}, "sites": [["Ag", "2a", 0, 0, 0], ["Ag", "2a", 0.0988, 0, 0.7311], ["Ag", "2a", 0.2973, 0, 0.908], ["Ag", "2a", 0.5508, 0, 0.3697], ["V", "2a", 0.2293, 0, 0.4303], ["V", "2a", 0.4204, 0, 0.6383], ["V", "2a", 0.6772, 0, 0.0944], ["V", "2a", 0.8718, 0, 0.3021], ["O", "2a", 0.1427, 0, 0.4644], ["O", "2a", 0.2005, 0, 0.1529], ["O", "2a", 0.2894, 0, 0.6248], ["O", "2a", 0.3601, 0, 0.3651], ["O", "2a", 0.4278, 0, 0.8517], ["O", "2a", 0.5129, 0, 0.6302], ["O", "2a", 0.5851, 0, 0.104], ["O", "2a", 0.6711, 0, 0.8814], ["O", "2a", 0.7388, 0, 0.3607], ["O", "2a", 0.8125, 0, 0.1024], ["O", "2a", 0.8988, 0, 0.575], ["O", "2a", 0.9586, 0, 0.27]], "relaxed_in": "r²SCAN", "starting_structure": "a calculated one from the Materials Project"}, "ground_state": {"method": "r²SCAN", "program": "dft", "energy_above_hull_meV_per_atom": 0, "magnetic_order": "none"}, "notes_on_the_results": {"notes": ["The conduction band comes within 0.02 eV of its bottom at the zone-boundary point k = (0.5, 0.5, 0) too.", "The valence band comes within 0.02 eV of its top at the zone-boundary point k = (0.5, 0.5, 0) too."], "on_the_method": {"known_error": "We have no test on bands as narrow as its electrons' and holes', whose masses depend strongly on the functional, and whose real carriers often hop as small polarons."}}, "run_times": {"this_property": ["r²SCAN single point with band energies, 5 runs (20 atoms, 60 k-points): from 23 s (bands at 64 k-points) to 55 s (bands at 320 k-points) on 16 vCPUs, summing to 3.1 min.", "r²SCAN single point with band energies (20 atoms, 60 k-points, bands at 2 k-points): 28 s on 4 vCPUs (AMD EPYC).", "BoltzTraP2, band interpolation and Boltzmann transport (20 atoms, 8 bands, 390 irreducible k-points): 9 s on 4 vCPUs (AMD EPYC).", "Together these used 53 vCPU-minutes."]}}